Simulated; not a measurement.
{"formula": "SiP2O7", "space_group": "P6_3/m", "property": "point defect", "of": {"defect": "Si vacancy"}, "method": {"name": "r²SCAN supercell at one k-point, searched from several starting structures in PBEsol, corrected for its size, and set against HSE06's band edges", "program": "VASP 6.6.1, with our DFT code for the band edges and the permittivity, and pydefect 0.10.1 for the correction", "known_error": "This sort of defect wasn't checked systematically, but donors' levels deeper than 0.1 eV were 0.4 eV from measured ones on average, and anion vacancies' 0.6 eV, and localised holes were up to 0.8 eV too deep; formation energies were 0.5 eV off for Schottky and Frenkel pairs, nearly all in halides, and a like calculation of neutral oxygen vacancies was 0.8 eV off."}, "notes": ["Charges from +2 to −4 were calculated, in a supercell of 80 atoms whose images lie 9.4 Å apart. There, at one mean-value k-point, away from Γ, VASP relaxed 51 defect structures with PBEsol, and then, with r²SCAN, the best at each charge that the defect held. A relaxation stops, often at its first step in the second functional, once it is predicted to gain under 4 meV more in the first or 8 meV in the second, and that gain is counted. One that runs out of steps may have up to 50 meV left. The size correction (after Kumagai and Oba) uses a static permittivity of 5.6 to 6.1 by axis.", "At a charge of −2 or above, the vacancy's holes can bond the anions around it in many ways. So further starting structures brought those anions together, or moved one towards the empty site. The most promising new structures, if any, were also relaxed in r²SCAN, and count where it finds them clearly lower. A still lower one isn't ruled out.", "The remaining notes are on the crystal's structure and ground state.", "A real form can lie above another if it is made at high pressure or temperature. DFT can also misrank two forms, as r²SCAN puts rutile above anatase, and hcp Co above bcc.", "The gap in r²SCAN is typically 20 to 30% too narrow, by our tests."], "caution": "Some of these results are doubtful; see the notes after them.", "structure": {"cell": {"a": 4.718, "c": 12.032}, "sites": [["Si", "2b", 0, 0, 0], ["P", "4f", "1/3", "2/3", 0.12], ["O", "2c", "1/3", "2/3", 0.25], ["O", "12i", 0.0637, 0.3298, 0.086]], "relaxed_in": "r²SCAN", "starting_structure": "a measured one from the Crystallography Open Database"}, "values": {"host_band_gap_eV": 8.19, "stable_charges": null, "transition_levels": [{"charges": "+2/+1", "above_valence_band_eV": 0.45, "below_conduction_band_eV": 7.74}, {"charges": "+1/0", "above_valence_band_eV": 1.61, "below_conduction_band_eV": 6.57}, {"charges": "0/-1", "above_valence_band_eV": 2.46, "below_conduction_band_eV": 5.72}, {"charges": "-1/-2", "above_valence_band_eV": null, "below_conduction_band_eV": null}, {"charges": "-2/-3", "above_valence_band_eV": null, "below_conduction_band_eV": null}, {"charges": "-3/-4", "above_valence_band_eV": 5.59, "below_conduction_band_eV": 2.6, "kind": "hole localised at the defect"}], "formation_energy_with_fermi_level_at_valence_band_top_eV": {"+2": 6.31, "+1": 6.75, "0": 8.37, "-1": 10.83, "-2": null, "-3": 17.3, "-4": 22.89}, "formation_energy_with_fermi_level_in_mid_gap_eV": 5.02, "growth_for_these_energies": {"favours_the_defect": "most", "chemical_potentials_from_elements_at_0_K_eV": {"Si": -7.99}, "in_equilibrium_with": ["O₂ gas at 1000 K and 1 bar", "solid P₂O₅ from the Materials Project"]}, "opposite_growth": {"chemical_potentials_from_elements_at_0_K_eV": {"Si": -3.06}, "in_equilibrium_with": ["elemental P", "solid Si₅O(PO₄)₆ from the Materials Project"], "adds_to_formation_energy_eV": 4.92}, "unpaired_electrons": {"+2": 2, "+1": 1, "0": 0, "-1": 1, "-2": 0, "-3": 1, "-4": 0}}, "ground_state": {"method": "r²SCAN", "program": "our DFT code", "energy_above_hull_meV_per_atom": 6, "magnetic_order": "none"}, "notes_on_the_results": {"notes": ["Aligned by the mean electrostatic potential, HSE06's valence-band top lies 0.90 eV below r²SCAN's, and its conduction-band bottom 0.32 eV above r²SCAN's, whose gap is 6.96 eV with the supercell's settings. Unless it is said below, a deep level stays put while those edges move, so its depth changes by that edge's shift.", "The charges' crossing (−1/−4) lies 4.02 eV above the valence-band top. At the level (−3/−4) the hole is localised on a single O (one with 1 P neighbour). Its energy is taken from the orbital that it empties, in the distorted cell with that orbital filled, since r²SCAN would spread it out, and moves with the valence-band top from r²SCAN to HSE06.", "At a charge of −4, its 6 nearest O (at first 1.77 Å away) move about 0.35 Å outwards. At a charge of −1, with one unpaired electron and 86% of the atoms' spin on two O, one O atom nearby moves 1.6 Å, and then has 1 O at 1.49 Å and 1 P at 1.62 Å, while 5 other O atoms move 0.9 to 1.4 Å. At a charge of 0, one O atom nearby moves 1.6 Å, and then has 1 O at 1.50 Å and 1 P at 1.62 Å, while 4 other O atoms move 0.8 to 1.2 Å, and 4 atoms have between them formed 2 O–O bonds of 1.50 Å. At a charge of +1, with one unpaired electron and 86% of the atoms' spin on two O, one O atom nearby moves 1.6 Å, and then has 1 O at 1.50 Å and 1 P at 1.63 Å, while 6 other O atoms move 0.8 to 1.3 Å, and 4 atoms have between them formed 2 O–O bonds of 1.50 Å. At a charge of +2, with two unpaired electrons and 73% of the atoms' spin on two O, one O atom nearby moves 1.6 Å, and then has 1 O at 1.50 Å and 1 P at 1.63 Å, while 6 other O atoms move 0.8 to 1.3 Å, and 4 atoms have between them formed 2 O–O bonds of 1.49 Å. At a charge of −3 the defect has the localised hole. 80% of its orbital is on one O, with 10% on another O nearby. The first O's bond to P, of 1.45 Å, lengthens by 0.10 Å.", "At a charge of −2 it or the atoms near it can rearrange, but the best such structure that was found misses being stable by 0.29 eV where it comes nearest: its 6 nearest O (at first 1.77 Å away) move by up to 0.5 Å outwards and 0.2 Å inwards, and two O have formed a bond of 1.49 Å.", "The following capture's numbers are only for information, and aren't settled, since the energy of one of its two charges isn't. At a charge of −1 the defect can capture an electron from the conduction-band bottom, which frees 4.66 eV. The atoms then rearrange, by 13.8 amu^½ Å in mass-weighted distance, and give 1.58 eV to phonons, so the emission peaks at 3.08 eV. Of that relaxation, 0.35 eV is the correction for the cell's size, mostly for the ions' polarisation beyond it. The motion and its forces are only those within the cell. An atom moves by 1.5 Å or more, so that distance is too long if a like site lies nearer. By the forces that set off that motion, the phonons' mean energy is 101 meV, and so the Huang–Rhys factor is 16. That makes the band 0.94 eV wide at half its height in the cold, and 0.96 eV at 300 K. The two states' parabolas cross 1.5 eV up, which is the classical barrier to capture without light. Any error in HSE06's gap passes into these energies. This capture is at the level (−1/−2), 3.53 eV above the valence-band top and 4.66 eV below the conduction-band bottom. That isn't among the levels above, since the state at a charge of −2 misses being stable by 0.29 eV where it comes nearest. In that state, its 6 nearest O (at first 1.77 Å away) move by up to 0.5 Å outwards and 0.2 Å inwards, and two O have formed a bond of 1.49 Å.", "The closed shell at a charge of −2 came out unstable beside a stable open one, from whose structure it wasn't started. So a lower form or spin of it may have been missed, and its energy and levels aren't settled. By this method a hole also traps itself in the perfect crystal, by 0.84 eV, so no more than the rest of its depth binds it to the defect.", "These numbers aren't settled, and are only for information. The charges that came out stable are +2, +1, 0, −1, −3 and −4. With the Fermi level at the valence-band top, the formation energy came out at 14.36 eV at a charge of −2. Counted from the valence-band top, the runs put the level (−1/−3) at 3.24 eV.", "O₂ is taken as no richer than at 1000 K and 1 bar, and all else is at 0 K. With the Fermi level less than 2.46 eV below the conduction-band bottom its energy is below zero, so it would form until it had pushed the Fermi level back.", "The size correction reaches 6.7 eV, so the energy at a charge of −2 and −4 is less sure. The level (+2/+1) lies inside r²SCAN's own valence band, and would leave the gap if it moved with that edge to HSE06's. By this method, the last hole at a charge of +2 is bound hardly more deeply, if at all, than one that traps itself in the perfect crystal, which gains 0.84 eV with its self-interaction avoided. So it may belong or pass to the host, and that charge may not be stable. Each charge's spin was chosen at a k-point that splits degenerate levels, and in PBEsol unless another came close there, so a higher one may be the true one. Only the nearest neighbours are listed, so longer bonds may be left out. HSE06 often makes so wide a gap too narrow, by a few tenths of an eV or, in the widest, by over 2 eV, so levels may lie further from one edge or both than is given, and one just inside the true gap may be missed. The edges' error also passes into the formation energies of charged states, and of those with a shallow or localised carrier.", "The remaining notes are on the crystal's structure and ground state.", "The crystal's relaxation began in space group P6_3 with 20 atoms in the primitive cell, and ended within 0.03 Å of the higher symmetry of space group P6_3/m.", "The crystal lies 6 meV per atom above another structure of this formula, a measured one (COD 8103663) in space group P2_1/c."]}, "run_times": {"this_property": ["Our DFT code, r²SCAN single point (20 atoms, 50 k-points): 8 s on 4 vCPUs (AMD EPYC).", "Our DFT code, HSE06 single point with band energies (20 atoms, 32 k-points, bands at 1 k-point): 27 s on 16 vCPUs (AMD EPYC).", "Our DFT code, r²SCAN single point with band energies (20 atoms, 108 k-points, bands at 4 k-points): 10 s on 4 vCPUs (AMD EPYC).", "Our DFT code, r²SCAN DFPT Γ-point phonons, permittivity and Born charges with their ground state (20 atoms, 50 k-points, further k-points of its own for the field's response): 24 s on 16 vCPUs (AMD EPYC).", "pydefect, finite-size charge corrections, 53 runs: 2 to 4 s each on 4 vCPUs, summing to 2.0 min.", "Its runs, timed or not, include those on the perfect crystal, and any on an element, but not those behind its hull of competing phases."]}}